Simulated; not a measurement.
{"formula": "VB2O4", "space_group": "C2/c", "property": "surface energy and band edges", "of": {"face": "(1 1 0)", "termination": "O, with B at 0.13 Å beneath it as cut"}, "method": {"name": "r²SCAN+U (U = 1 eV on V) on a slab, with HSE06 for the band edges that are marked so", "program": "dft", "known_error": "Magnets with a gap are untested, and on ten faces of other crystals ionisation energies were on average 0.8 eV too low in r²SCAN and 0.4 eV off in HSE06, and up to 1.7 and 1.1 too low. No slab in those tests had a U."}, "notes": ["The slab was started in the crystal's magnetic order, and no other was tried at the face.", "The band edges are the crystal's own, and leave out the face's states in the gap.", "The moments are sizes, for each element's outermost atoms, however deep those lie. Each is within a sphere whose radius is about 0.4 of its atom's shortest bond, so a change in that bond at the face changes the value by that alone.", "The cut breaks 8.5 B–O (1.51 Å) and 8.5 V–O (2.14 Å) bonds per nm², for the two new faces together.", "With a U, the d or f electrons at a face may have several states, and no other was sought.", "The slab is bare and stoichiometric. A learned potential (PET-OMat) chose its cut and starting positions, from which r²SCAN+U relaxed it, with its middle held. A reconstruction may have been missed.", "The remaining notes are on the crystal's structure and ground state.", "In our tests on oxides, the gap in r²SCAN with a U missed measured ones by 0.5 eV on average, and was about as often too wide as too narrow.", "r²SCAN+U can choose the wrong magnetic order, or give one to a crystal that really has none."], "values": {"surface_energy_J_per_m2": 0.82, "ionisation_energy_eV": 5.27, "electron_affinity_eV": 1.61, "ionisation_energy_hse06_eV": 5.89, "electron_affinity_hse06_eV": 1.03, "gap_at_face_eV": 2.61, "filled_surface_states_above_valence_top_eV": 0.11, "empty_surface_states_below_conduction_bottom_eV": 0.93, "tensile_surface_stress_averaged_over_directions_N_per_m": 0.7, "outer_atoms_move_out_from_slab_middle_A": {"O": -0.04}, "moment_within_spheres_of_topmost_atoms_μB": {"V": 2.16}, "their_moment_within_spheres_in_the_crystal_μB": {"V": 2.18}}, "structure": {"cell": {"a": 9.576, "b": 5.574, "c": 4.443, "beta": 108.67}, "sites": [["V", "4e", 0, 0.1413, 0.25], ["B", "8f", 0.1864, 0.3928, 0.8752], ["O", "8f", 0.1389, 0.4128, 0.5334], ["O", "8f", 0.1481, 0.1508, 0.9797]], "relaxed_in": "r²SCAN+U (U = 1 eV on V)", "starting_structure": "a calculated one from the Open Quantum Materials Database", "slab": {"atoms": 140, "thickness_A": 23.7, "surface_cell": {"a": 4.44, "b": 10.74, "gamma": 97.4}}}, "ground_state": {"method": "r²SCAN+U", "program": "dft", "energy_above_hull_meV_per_atom": 0, "magnetic_order": "antiferromagnetic"}, "run_times": {"this_property": ["The learned potential PET-OMat, first guess at the structure, which DFT may not use (28 atoms): 15 s on 4 vCPUs (AMD EPYC).", "The learned potential PET-OMat, screening and relaxations of candidate slabs, 4 runs: from 79 s (at most 96 atoms, 1 face) to 6.0 min (at most 200 atoms, 6 faces) on 16 vCPUs, summing to 15 min.", "r²SCAN+U relaxation in a fixed cell, 6 runs (spin-polarised, cell with vacuum): from 35 s (84 atoms, 12 k-points, 2 steps) to 1.8 min (140 atoms, 8 k-points, 3 steps) on 16 vCPUs (AMD EPYC), summing to 5.9 min.", "r²SCAN+U single point, 12 runs (spin-polarised): from 8 s (28 atoms, 75 k-points) to 1.7 min (140 atoms, 10 k-points, cell with vacuum) on 16 vCPUs (AMD EPYC), summing to 6.8 min.", "r²SCAN+U single point with band energies, 3 runs (spin-polarised, cell with vacuum): from 99 s (84 atoms, 15 k-points, bands at 26 k-points) to 4.1 min (140 atoms, 10 k-points, bands at 26 k-points) on 16 vCPUs (AMD EPYC), summing to 7.9 min.", "r²SCAN+U single point with band energies, 2 runs (28 atoms, bands at 1 k-point, spin-polarised): 16 s (30 k-points) and 17 s (36 k-points) on 4 vCPUs (AMD EPYC).", "HSE06 single point with band energies (28 atoms, 30 k-points, bands at 5 k-points, spin-polarised): 33 s on 16 vCPUs (AMD EPYC).", "HSE06 single point, 3 runs (spin-polarised, cell with vacuum): from 97 s (56 atoms, 9 k-points) to 5.2 min (84 atoms, 6 k-points) on 16 vCPUs (AMD EPYC), summing to 8.8 min.", "Together these used 12 vCPU-hours.", "These runs were for 3 cuts of its faces together."]}}